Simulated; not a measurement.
{"material": "amorphous ZrO₂ on monolayer MoS₂", "family": "amorphous insulators on monolayer channels", "design": {"channel": "MoS2", "host": "Zr", "guest": null, "share": 0.4, "nitrogen": 0}, "what": "one periodic stack of amorphous ZrO₂ and monolayer MoS₂, with two interfaces", "formula": "Mo12Zr37H8O78S24", "method": "A stack is periodic, with one perfect trigonal prismatic sheet of 12 formula units between the two faces of a film of the insulator. The film was melted and quenched alone by the learned potential PET-MAD, with every mass set to 25 u, and four hydrogens on each face, which extra anions balance (two H₂O in an oxide). Restraints kept it within 21 Å, the anions apart, and each hydrogen on an anion near its face. That potential, with D3's dispersion, laid the sheet on the film and set the stack's height. Then r²SCAN+rVV10 relaxed its atoms for up to about eight steps at Γ, and r²SCAN at one other k-point lined up the sheet and the film's middle by the potentials at their atoms. The insulator's edges are medians over 6 cells of the glass alone, which PET-MAD quenched and r²SCAN relaxed. They are from PBE0 with 1/ε∞ of exact exchange, in one snapshot of PET-MAD's zero-point and 300 K vibrations. The sheet is cut from the 2H crystal, as r²SCAN+rVV10 relaxes that. Its edges are the free sheet's in HSE06, each moved as spin–orbit coupling moves r²SCAN's. The code is our DFT code, but for the crystal, the spin–orbit shifts and the glass's ε∞, which are VASP's.", "check_against_measurements": {"summary": "This method failed its check, against 20 barriers for holes by photoemission on MoS₂ and WS₂ of one or more layers. A change of insulator was 1.31 eV off (root mean square), where 0.5 was allowed and predicting no change gives 1.28. The values were 1.0 eV off, and the worst, one each of TiO₂ and ZnO, 2.5 eV. Three changes of channel on silica were 0.95 eV off, against 0.57. Six conduction edges by internal photoemission were from 0.4 eV too low to 1.4 eV too high. These figures are from before hydrogen was tethered to the anions in the melt. The channel's gap, which the barrier for electrons subtracts, is unchecked, as are the density, the permittivity and the bonds.", "properties": {}}, "caveats": ["The barriers rest on the dipoles of the film's faces, which the potential and the assumed amount of hydrogen set, and the standard errors leave that out. The potential feels no long-range field, and nothing keeps a film unpolarised. So a stack's barriers are for the film's middle, between faces whose own can differ by 2 eV. An insulator that is grown on a sheet may meet it quite differently, and its screening of the sheet's gap isn't included.", "A stack has a gap if r²SCAN gives it over 0.3 eV at its one k-point. The others are averaged in, and the mean is unsound if they are the majority.", "By our own rule, a cell is partly crystallised if its cations' strongest Bragg peak is over half a perfect crystal's. Glassy ones have 0.15 to 0.4 of it, and some lie between.", "The hybrid's gaps of these glasses can miss those of real films by about 2 eV either way. Silica's is 9.9 eV against a measured 8.9 (Afanas'ev and Stesmans, 2000).", "The quick quench leaves defects in some films, such as molecules of water, or silicon with under four anions."], "against_photoemission": "In this design's mean, the barrier for holes is 1.17 eV below one group's measured value. In this design's estimate for four sheets, against channels of more than one layer, the barrier for holes is 0.57 eV above one group's measured value. Those two groups' measurements conflict by about 1.7 eV, once the calculated change with thickness is allowed for.", "this_stack": {"electron_barrier_ev": 2.048, "hole_barrier_ev": 1.311, "r2scan_gap_at_one_k_point_ev": 2.12}, "mean_of_all_stacks": {"electron_barrier_ev": 1.768, "hole_barrier_ev": 1.591, "percent_with_a_gap": 100.0}, "partly_crystallised": false, "strongest_bragg_peak_of_the_cations": 0.254, "closest_pair_across_without_hydrogen": {"atoms": "S–O", "angstrom": 2.87}, "hydrogens_on_no_anion": 0, "quench_ps": 13.8, "structure_from_learned_potential": {"lattice_angstrom": [[11.0, 0.0, 0.0], [-5.5, 9.526, 0.0], [0.0, 0.0, 26.44]], "sites_fractional": [["Mo", 0.1687, 0.6717, 0.0483], ["S", 0.8359, 0.3388, 0.9899], ["S", 0.8371, 0.3399, 0.1075], ["Mo", 0.3357, 0.0054, 0.0487], ["S", 0.0026, 0.672, 0.9896], ["S", 0.0029, 0.6722, 0.1072], ["Mo", 0.1684, 0.1712, 0.0481], ["S", 0.8376, 0.8393, 0.9897], ["S", 0.8364, 0.8389, 0.1072], ["Mo", 0.3349, 0.5052, 0.0479], ["S", 0.0027, 0.1725, 0.9895], ["S", 0.003, 0.1727, 0.1071], ["Mo", 0.5029, 0.8396, 0.0482], ["S", 0.1681, 0.5051, 0.9893], ["S", 0.1692, 0.5057, 0.107], ["Mo", 0.5033, 0.3388, 0.0483], ["S", 0.1693, 0.0051, 0.9896], ["S", 0.1688, 0.0057, 0.1072], ["Mo", 0.6703, 0.6722, 0.0482], ["S", 0.3359, 0.3381, 0.9895], ["S", 0.3353, 0.3387, 0.106], ["Mo", 0.8369, 0.006, 0.0484], ["S", 0.5031, 0.6724, 0.9897], ["S", 0.5027, 0.6723, 0.1067], ["Mo", 0.6703, 0.1733, 0.0491], ["S", 0.3358, 0.839, 0.9897], ["S", 0.3357, 0.8384, 0.1072], ["Mo", 0.8366, 0.5054, 0.0485], ["S", 0.504, 0.1719, 0.9904], ["S", 0.5026, 0.1727, 0.1075], ["Mo", 0.0033, 0.8386, 0.0485], ["S", 0.6702, 0.5054, 0.9896], ["S", 0.6698, 0.5059, 0.1071], ["Mo", 0.0024, 0.3387, 0.0484], ["S", 0.6704, 0.0083, 0.9902], ["S", 0.6696, 0.0057, 0.1073], ["O", 0.483, 0.144, 0.6592], ["O", 0.2767, 0.7179, 0.486], ["O", 0.0023, 0.2738, 0.7593], ["O", 0.022, 0.6151, 0.4621], ["O", 0.4679, 0.6805, 0.4006], ["Zr", 0.4417, 0.856, 0.5381], ["Zr", 0.1205, 0.196, 0.8053], ["O", 0.0914, 0.0625, 0.7465], ["Zr", 0.7648, 0.0392, 0.8526], ["Zr", 0.8158, 0.1552, 0.7271], ["O", 0.1825, 0.6275, 0.7896], ["O", 0.3496, 0.9626, 0.3907], ["Zr", 0.8776, 0.6821, 0.484], ["O", 0.8648, 0.734, 0.5546], ["Zr", 0.6094, 0.3923, 0.448], ["O", 0.3863, 0.0145, 0.7748], ["O", 0.5717, 0.5358, 0.3215], ["Zr", 0.5529, 0.3394, 0.6355], ["O", 0.6256, 0.9609, 0.6902], ["O", 0.0048, 0.4299, 0.3611], ["O", 0.993, 0.426, 0.5686], ["O", 0.1743, 0.4352, 0.4365], ["O", 0.6796, 0.6169, 0.4429], ["O", 0.0145, 0.7507, 0.7845], ["Zr", 0.4445, 0.4839, 0.5462], ["O", 0.7377, 0.3643, 0.6007], ["Zr", 0.0514, 0.0084, 0.6697], ["O", 0.198, 0.0831, 0.4314], ["O", 0.9918, 0.6628, 0.6268], ["Zr", 0.2965, 0.0718, 0.545], ["O", 0.8571, 0.9021, 0.6114], ["Zr", 0.9195, 0.2585, 0.405], ["O", 0.4233, 0.2684, 0.5713], ["Zr", 0.1168, 0.3306, 0.6038], ["O", 0.7498, 0.9783, 0.7801], ["O", 0.7591, 0.4758, 0.5047], ["O", 0.1907, 0.7042, 0.3816], ["O", 0.2829, 0.5157, 0.3112], ["Zr", 0.5379, 0.0723, 0.4293], ["O", 0.9554, 0.4959, 0.7234], ["O", 0.4241, 0.3768, 0.4765], ["O", 0.4552, 0.3144, 0.7896], ["Zr", 0.7407, 0.6488, 0.3605], ["O", 0.3352, 0.8024, 0.6779], ["O", 0.0964, 0.871, 0.5053], ["Zr", 0.7225, 0.8258, 0.7232], ["O", 0.6159, 0.2257, 0.4821], ["O", 0.6742, 0.0959, 0.5601], ["O", 0.2725, 0.3007, 0.3689], ["O", 0.1932, 0.0715, 0.8336], ["O", 0.8788, 0.7885, 0.6982], ["Zr", 0.175, 0.9452, 0.7748], ["O", 0.5713, 0.9244, 0.47], ["O", 0.6625, 0.6404, 0.7627], ["O", 0.6775, 0.1545, 0.8514], ["O", 0.8963, 0.6595, 0.3201], ["O", 0.2781, 0.6955, 0.586], ["O", 0.7713, 0.488, 0.3956], ["O", 0.4379, 0.1707, 0.8727], ["Zr", 0.4584, 0.4695, 0.7514], ["O", 0.7502, 0.5088, 0.6764], ["Zr", 0.207, 0.2676, 0.4619], ["O", 0.9748, 0.1435, 0.3511], ["O", 0.609, 0.5317, 0.5914], ["O", 0.3663, 0.2119, 0.2921], ["O", 0.9203, 0.3392, 0.4759], ["Zr", 0.4667, 0.0064, 0.7071], ["Zr", 0.9148, 0.4562, 0.6474], ["O", 0.34, 0.4883, 0.6086], ["Zr", 0.4114, 0.678, 0.6447], ["O", 0.1034, 0.991, 0.3413], ["O", 0.3739, 0.9911, 0.4896], ["Zr", 0.9795, 0.9755, 0.3987], ["O", 0.8504, 0.879, 0.4789], ["O", 0.9728, 0.1486, 0.8562], ["Zr", 0.2997, 0.1069, 0.3638], ["O", 0.211, 0.3961, 0.5278], ["Zr", 0.7759, 0.2959, 0.535], ["O", 0.9816, 0.7817, 0.4123], ["Zr", 0.7862, 0.6823, 0.6262], ["Zr", 0.8419, 0.5911, 0.7509], ["Zr", 0.2705, 0.5765, 0.3792], ["O", 0.457, 0.3879, 0.6874], ["Zr", 0.1129, 0.5117, 0.5025], ["Zr", 0.624, 0.7771, 0.4499], ["Zr", 0.1969, 0.8138, 0.6283], ["O", 0.259, 0.3979, 0.7868], ["O", 0.668, 0.8621, 0.8886], ["O", 0.7191, 0.1408, 0.3934], ["Zr", 0.3862, 0.4177, 0.2944], ["O", 0.146, 0.2055, 0.6482], ["O", 0.3647, 0.5843, 0.7159], ["O", 0.649, 0.1794, 0.7434], ["O", 0.8434, 0.229, 0.6544], ["O", 0.7437, 0.4378, 0.799], ["O", 0.7688, 0.8402, 0.3808], ["O", 0.1881, 0.9284, 0.693], ["O", 0.3601, 0.9543, 0.5837], ["O", 0.5575, 0.8435, 0.5961], ["O", 0.1284, 0.9638, 0.5994], ["O", 0.9997, 0.1474, 0.4418], ["O", 0.9423, 0.135, 0.5722], ["O", 0.1126, 0.4609, 0.66], ["Zr", 0.753, 0.0271, 0.616], ["Zr", 0.9693, 0.9628, 0.5439], ["Zr", 0.9774, 0.5941, 0.3724], ["O", 0.394, 0.424, 0.222], ["O", 0.6184, 0.7104, 0.6634], ["Zr", 0.1544, 0.4837, 0.7407], ["O", 0.5003, 0.2337, 0.3979], ["O", 0.8735, 0.0235, 0.6905], ["O", 0.1604, 0.14, 0.5245], ["O", 0.5103, 0.6719, 0.5133], ["Zr", 0.5846, 0.2411, 0.8064], ["Zr", 0.1991, 0.8326, 0.4485], ["H", 0.3795, 0.4184, 0.1862], ["H", 0.1741, 0.2579, 0.3578], ["H", 0.3655, 0.1762, 0.2589], ["H", 0.9498, 0.1264, 0.316], ["H", 0.4423, 0.1061, 0.8961], ["H", 0.1154, 0.6594, 0.7947], ["H", 0.6122, 0.7803, 0.9087], ["H", 0.337, 0.1316, 0.8606]]}, "structure_after_r2scan": {"lattice_angstrom": [[11.0, 0.0, 0.0], [-5.5, 9.526, 0.0], [0.0, 0.0, 26.44]], "sites_fractional": [["Mo", 0.2457, 0.7132, 0.0383], ["S", 0.9132, 0.3802, 0.9789], ["S", 0.9126, 0.3799, 0.0973], ["Mo", 0.4128, 0.0468, 0.038], ["S", 0.0791, 0.7131, 0.979], ["S", 0.079, 0.7135, 0.0971], ["Mo", 0.2458, 0.2129, 0.0383], ["S", 0.9117, 0.879, 0.9785], ["S", 0.9129, 0.8809, 0.097], ["Mo", 0.4115, 0.5459, 0.0394], ["S", 0.0807, 0.2143, 0.979], ["S", 0.0785, 0.2123, 0.0972], ["Mo", 0.5791, 0.8802, 0.0377], ["S", 0.2466, 0.5465, 0.9795], ["S", 0.2444, 0.5465, 0.0979], ["Mo", 0.5797, 0.3805, 0.0386], ["S", 0.2454, 0.0463, 0.9791], ["S", 0.2457, 0.046, 0.0972], ["Mo", 0.7462, 0.7133, 0.0385], ["S", 0.4128, 0.3808, 0.9796], ["S", 0.4121, 0.3787, 0.0976], ["Mo", 0.913, 0.0466, 0.0375], ["S", 0.5767, 0.71, 0.9808], ["S", 0.5796, 0.7145, 0.0976], ["Mo", 0.7468, 0.214, 0.0381], ["S", 0.4116, 0.8794, 0.9788], ["S", 0.413, 0.8804, 0.097], ["Mo", 0.9126, 0.5465, 0.0382], ["S", 0.5808, 0.2148, 0.9797], ["S", 0.5797, 0.213, 0.0973], ["Mo", 0.0788, 0.8799, 0.038], ["S", 0.7458, 0.5468, 0.9792], ["S", 0.7467, 0.547, 0.0975], ["Mo", 0.0793, 0.3799, 0.0384], ["S", 0.7463, 0.0481, 0.9783], ["S", 0.7465, 0.0466, 0.0966], ["O", 0.4625, 0.1341, 0.6625], ["O", 0.2533, 0.7054, 0.4898], ["O", 0.9823, 0.2626, 0.7625], ["O", 0.9989, 0.6033, 0.4655], ["O", 0.4443, 0.6664, 0.4041], ["Zr", 0.4178, 0.8437, 0.5416], ["Zr", 0.1013, 0.1855, 0.8088], ["O", 0.0715, 0.0519, 0.7498], ["Zr", 0.7445, 0.0286, 0.8564], ["Zr", 0.7954, 0.1472, 0.7301], ["O", 0.1605, 0.617, 0.7933], ["O", 0.3272, 0.951, 0.3941], ["Zr", 0.8559, 0.6715, 0.4877], ["O", 0.8435, 0.7215, 0.5587], ["Zr", 0.5865, 0.3804, 0.4517], ["O", 0.3637, 0.0022, 0.7781], ["O", 0.5482, 0.5252, 0.3231], ["Zr", 0.5314, 0.3294, 0.6392], ["O", 0.6068, 0.9539, 0.6931], ["O", 0.9834, 0.4192, 0.365], ["O", 0.9712, 0.4166, 0.572], ["O", 0.1521, 0.4231, 0.44], ["O", 0.657, 0.6043, 0.4457], ["O", 0.992, 0.7367, 0.7878], ["Zr", 0.4214, 0.4712, 0.5502], ["O", 0.7158, 0.3535, 0.6043], ["Zr", 0.0295, 0.9974, 0.6732], ["O", 0.1767, 0.0726, 0.4347], ["O", 0.9703, 0.6529, 0.6315], ["Zr", 0.275, 0.0606, 0.5482], ["O", 0.8344, 0.8912, 0.615], ["Zr", 0.897, 0.2465, 0.4084], ["O", 0.4011, 0.2574, 0.575], ["Zr", 0.0925, 0.3184, 0.6073], ["O", 0.729, 0.9728, 0.7831], ["O", 0.7357, 0.4647, 0.5083], ["O", 0.1683, 0.6917, 0.3853], ["O", 0.2613, 0.5046, 0.3134], ["Zr", 0.5153, 0.0605, 0.4331], ["O", 0.9302, 0.48, 0.7272], ["O", 0.4007, 0.364, 0.4801], ["O", 0.4321, 0.303, 0.7938], ["Zr", 0.7155, 0.635, 0.3636], ["O", 0.3154, 0.7929, 0.6814], ["O", 0.0736, 0.8595, 0.5087], ["Zr", 0.7016, 0.8177, 0.7271], ["O", 0.593, 0.2137, 0.4858], ["O", 0.654, 0.0864, 0.5635], ["O", 0.2508, 0.2913, 0.3713], ["O", 0.1694, 0.0576, 0.837], ["O", 0.8573, 0.7786, 0.7019], ["Zr", 0.1527, 0.9319, 0.7781], ["O", 0.5472, 0.9109, 0.4736], ["O", 0.6413, 0.6304, 0.7663], ["O", 0.6507, 0.1377, 0.8551], ["O", 0.8721, 0.6482, 0.3237], ["O", 0.2542, 0.6842, 0.5901], ["O", 0.7482, 0.4752, 0.3987], ["O", 0.412, 0.1452, 0.8758], ["Zr", 0.4374, 0.4598, 0.7553], ["O", 0.7278, 0.4979, 0.6801], ["Zr", 0.1842, 0.2556, 0.4658], ["O", 0.9505, 0.1312, 0.3539], ["O", 0.586, 0.5216, 0.5956], ["O", 0.3441, 0.2007, 0.2954], ["O", 0.8978, 0.3278, 0.4791], ["Zr", 0.4463, 0.9969, 0.7105], ["Zr", 0.8929, 0.4458, 0.6506], ["O", 0.3173, 0.4776, 0.6123], ["Zr", 0.3894, 0.667, 0.6484], ["O", 0.0822, 0.9799, 0.3447], ["O", 0.3507, 0.9789, 0.4928], ["Zr", 0.9572, 0.9636, 0.4016], ["O", 0.8271, 0.866, 0.4827], ["O", 0.9519, 0.1371, 0.8595], ["Zr", 0.2782, 0.0957, 0.3671], ["O", 0.1871, 0.383, 0.5315], ["Zr", 0.7543, 0.2861, 0.5383], ["O", 0.9601, 0.7704, 0.4159], ["Zr", 0.7641, 0.672, 0.6301], ["Zr", 0.8194, 0.5791, 0.7545], ["Zr", 0.247, 0.5629, 0.3817], ["O", 0.4354, 0.3766, 0.6915], ["Zr", 0.0908, 0.4999, 0.5056], ["Zr", 0.601, 0.7648, 0.4534], ["Zr", 0.1755, 0.8032, 0.6319], ["O", 0.238, 0.3882, 0.7902], ["O", 0.6484, 0.8343, 0.882], ["O", 0.6966, 0.1278, 0.3973], ["Zr", 0.3634, 0.4063, 0.2958], ["O", 0.1231, 0.1946, 0.6516], ["O", 0.3431, 0.5738, 0.7198], ["O", 0.6273, 0.1701, 0.7469], ["O", 0.8236, 0.2187, 0.6571], ["O", 0.7211, 0.427, 0.8032], ["O", 0.7474, 0.8283, 0.3843], ["O", 0.1665, 0.9176, 0.6965], ["O", 0.3385, 0.9439, 0.5873], ["O", 0.5339, 0.8327, 0.5997], ["O", 0.1063, 0.9526, 0.6029], ["O", 0.9778, 0.1355, 0.4449], ["O", 0.9202, 0.1241, 0.575], ["O", 0.0909, 0.4507, 0.6637], ["Zr", 0.7303, 0.0157, 0.619], ["Zr", 0.9472, 0.9508, 0.5474], ["Zr", 0.9542, 0.583, 0.3759], ["O", 0.3725, 0.4131, 0.2231], ["O", 0.5969, 0.7015, 0.6676], ["Zr", 0.1316, 0.4724, 0.7442], ["O", 0.4785, 0.2221, 0.4015], ["O", 0.853, 0.0135, 0.6944], ["O", 0.138, 0.1278, 0.5282], ["O", 0.4885, 0.6591, 0.5169], ["Zr", 0.5622, 0.23, 0.8101], ["Zr", 0.1758, 0.8201, 0.4518], ["H", 0.3782, 0.4091, 0.187], ["H", 0.1523, 0.2486, 0.3603], ["H", 0.349, 0.1644, 0.2628], ["H", 0.9215, 0.1126, 0.3192], ["H", 0.4159, 0.0657, 0.8895], ["H", 0.0925, 0.6478, 0.7988], ["H", 0.5594, 0.7495, 0.8777], ["H", 0.3113, 0.1111, 0.8643]]}, "definitions": "The barrier for holes is the channel's valence edge less the insulator's, and that for electrons is the insulator's conduction edge less the channel's. By our own rule, the glass's valence edge passes over one filled level for every 20 anions, which in oxides usually puts it 0.2 to 0.7 eV under the highest, and with nitrogen can put it further. Its conduction edge passes over up to as many empty levels that are spread over fewer than ten atoms.", "run_times": ["r²SCAN and HSE06 on the channel in our DFT code, 2 runs (3 to 12 atoms): 8 to 30 s each on 16 vCPUs (AMD EPYC, Intel Xeon).", "melt, quench and vibrations of the glass with PET-MAD, 6 runs (99 atoms): 888 to 1,535 s each on 4 vCPUs (AMD EPYC, Intel Xeon).", "r²SCAN relaxation of the glass in our DFT code, 6 runs (99 atoms): 70 to 394 s each on 16 vCPUs (AMD EPYC, Intel Xeon).", "levels of the glass in our DFT code, once with HSE06 and twice with dielectric-dependent PBE0, 6 runs (99 atoms): 195 to 486 s each on 16 vCPUs (AMD EPYC, Intel Xeon).", "melt and quench of the film with PET-MAD, 16 runs (123 atoms): 1,994 to 2,267 s each on 4 vCPUs (AMD EPYC).", "relaxation of the sheet on the film with PET-MAD and D3, 16 runs (159 atoms): 341 to 618 s each on 4 vCPUs (AMD EPYC).", "r²SCAN+rVV10 relaxation of the stack in our DFT code, 16 runs (159 atoms): 67 to 252 s each on 16 vCPUs (AMD EPYC, Intel Xeon)."]}